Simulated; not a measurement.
{"formula": "Mo12PtSi3", "space_group": "Pmmm", "property": "electric field gradients and quadrupole couplings", "method": {"name": "r²SCAN", "program": "dft", "known_error": "These runs use's own PAW data, which differ from the ground state's."}, "notes": ["The gradients are for atoms at rest. Vzz is the tensor's principal value of largest size. A coupling is the size of eQVzz/h, for the isotope's tabulated quadrupole moment Q (Stone, IAEA, INDC(NDS)-0833, 2021). A site's number counts its element's sites in the structure's order.", "Spin–orbit coupling is left out, which can move the gradients at and beside Pt. In our tests it moved some heavy elements' by next to nothing, and Bi's in Bi₂Se₃ by over half.", "We haven't compared a gradient at Pt with measurement, so the known error doesn't cover it."], "caution": "Some of these results are doubtful; see the notes after them.", "structure": {"cell": {"a": 4.908, "b": 4.915, "c": 9.83}, "sites": [["Mo", "2m", 0, 0.2426, 0], ["Mo", "2n", 0, 0.2506, 0.5], ["Mo", "2s", 0.5, 0, 0.1288], ["Mo", "2s", 0.5, 0, 0.3764], ["Mo", "4x", 0.2462, 0.5, 0.2536], ["Pt", "1f", 0.5, 0.5, 0], ["Si", "1h", 0.5, 0.5, 0.5], ["Si", "2q", 0, 0, 0.2505]], "relaxed_in": "r²SCAN", "starting_structure": "a guess, made by putting other elements into another crystal's structure, and relaxing or resizing it with learned potentials"}, "values": {"sites": {"Mo1": {"Vzz_1e21_V_per_m2": -6.43, "asymmetry": 0.69, "isotope": "95Mo", "quadrupole_coupling_size_MHz": 3.42, "highest_NQR_line_MHz": 0.951}, "Mo2": {"Vzz_1e21_V_per_m2": 4.34, "asymmetry": 0.32, "isotope": "95Mo", "quadrupole_coupling_size_MHz": 2.31, "highest_NQR_line_MHz": 0.678}, "Mo3": {"Vzz_1e21_V_per_m2": -4.72, "asymmetry": 0.67, "isotope": "95Mo", "quadrupole_coupling_size_MHz": 2.51, "highest_NQR_line_MHz": 0.702}, "Mo4": {"Vzz_1e21_V_per_m2": 5.08, "asymmetry": 0.15, "isotope": "95Mo", "quadrupole_coupling_size_MHz": 2.7, "highest_NQR_line_MHz": 0.806}, "Mo5": {"Vzz_1e21_V_per_m2": 5.2, "asymmetry": 0.58, "isotope": "95Mo", "quadrupole_coupling_size_MHz": 2.77, "highest_NQR_line_MHz": 0.785}, "Pt": {"Vzz_1e21_V_per_m2": 2.23, "asymmetry": 0.01, "Vzz_axis": "along c"}, "Si1": {"Vzz_1e21_V_per_m2": -0.47, "asymmetry": 0.62}, "Si2": {"Vzz_1e21_V_per_m2": -0.03}}}, "ground_state": {"method": "r²SCAN", "program": "dft", "energy_above_hull_meV_per_atom": 11, "magnetic_order": "none"}, "notes_on_the_results": {"notes": ["By Löwdin's projections in the DFT code, Pt's d orbitals hold 8.74 electrons, and dxy + dx²−y² − (dxz + dyz)/2 − dz² is −0.05, with z along the axis of Vzz. These counts move charge from anions to cations, so they compare only between sites with like neighbours, and to about 0.03 electron. A positive imbalance makes Vzz more positive, but uneven p orbitals, which aren't counted, often outweigh it.", "The gradient at Pt is what is left of large parts that cancel.", "At Mo1, Mo2, Mo3, Mo4, Mo5, Si1 and Si2, a coarser mesh of k-points may change the gradient by up to a quarter, or by 0.04 × 10²¹ V/m² where it is small.", "At Si2 the asymmetry comes out as 0.29. Only Vzz is given as a value, and it shows only that the gradient is near zero, since in a metal so small a one may be mostly the k-mesh's noise."]}, "run_times": {"this_property": ["r²SCAN single point with electric field gradients (16 atoms, 800 k-points): 2.9 min on 4 vCPUs (Intel Xeon).", "r²SCAN single point with electric field gradients on a coarser k-mesh as a check (16 atoms, 392 k-points): 39 s on 4 vCPUs (Intel Xeon).", "r²SCAN single point (16 atoms, 392 k-points): 18 s on 16 vCPUs (AMD EPYC).", "Together these used 19 vCPU-minutes."]}}